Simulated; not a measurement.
{"formula": "Fe3Al", "space_group": "I4/mmm", "property": "magnetic moments under pressure", "method": {"name": "r²SCAN, from cells of slightly less and more volume with the shape and atoms relaxed, at 0 K", "program": "dft", "known_error": "In our tests of r²SCAN on three strongly magnetic metals, the net moment's fall with pressure was within 12% of the measured one in two of them, but three times too small in YFe₂, and in 29 crystals whose d ln m/d ln V was 1 or more, another meta-GGA found no magnetic order in half, and typically differed by a factor of two in the rest."}, "notes": ["The remaining notes are on the crystal's structure and ground state.", "r²SCAN puts the magnetic metals Cr, Fe and Co too low in energy beside many of their compounds, so one that has been made can seem unstable, most of all where that element is among its competing phases.", "r²SCAN can give a metal moments that are too large, or that the real one lacks, and can choose the wrong order."], "caution": "The crystal's structure or ground state is in some doubt; see the notes after the results.", "structure": {"cell": {"a": 3.861, "c": 13.059}, "sites": [["Fe", "4c", 0, 0.5, 0], ["Fe", "4d", 0, 0.5, 0.25], ["Fe", "4e", 0, 0, 0.1265], ["Al", "4e", 0, 0, 0.3725]], "relaxed_in": "r²SCAN", "starting_structure": "a calculated one from the Alexandria database"}, "values": {"log_moment_slope_with_log_volume": 0.77, "hydrostatic_bulk_modulus_GPa": 146}, "measured": ["Measured on Fe3Al (Fm-3m): bulk modulus 144 GPa (single crystal, single-crystal elastic constants).", "Measured on Fe3Al (Fm-3m): bulk modulus 136 GPa (298 K, isothermal)."], "ground_state": {"method": "r²SCAN", "program": "dft", "energy_above_hull_meV_per_atom": 30, "magnetic_order": "ferromagnetic"}, "notes_on_the_results": {"notes": ["With 2% less and more volume (steps of 0.02 in ln V), and the shape and atoms relaxed, in the same magnetic order, the pressure changes by +3.08 and −2.76 GPa, which is a bulk modulus of 146 GPa. Each 1% of volume changes a by 0.21% and c by 0.57%.", "The integral of the spin density's size, which is 2.14 μB per atom, changes by −1.53% when squeezed and by +1.57% when stretched, so d ln m/d ln V is 0.77. The net moment changes by −0.110 and +0.116 μB per formula unit.", "The remaining notes are on the crystal's structure and ground state.", "The crystal lies 30 meV per atom above another structure of this formula, one from our own calculations in space group R-3m."]}, "run_times": {"this_property": ["r²SCAN relaxation in a fixed cell, 7 runs (8 atoms, 972 k-points, spin-polarised): from 9 s (1 step) to 27 s (4 steps) on 16 vCPUs, summing to 1.9 min."]}}